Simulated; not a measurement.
{"material": "amorphous Al₆₄Si₃₆ oxynitride with 9% N", "family": "silicate, aluminate and oxynitride glasses", "design": {"Al": 64, "Mg": 0, "Sr": 0, "La": 0, "Y": 0, "Sc": 0, "Ta": 0, "Ti": 0, "nitrogen": 9}, "nominal_atomic_percent": {"Al": 24.54, "Si": 13.81, "O": 56.1, "N": 5.55}, "method": "A learned potential (a NEP fitted to r²SCAN) cooled 16 melts of about 400 atoms from 3587 K at 7 K/ps in LAMMPS. Anions were kept from pairing in the melts, and any percentage of N in the name is of the anions. The densities and neighbours are the potential's, at 300 K, over the 16 that stayed amorphous. The mean coordination counts the anions around a cation, which lie within 2.4 Å of Al and 2.1 Å of Si, or 0.1 Å more for nitrogen. The neighbours are counted in the same way. The rest are means over small cells, which the potential quenched faster. r²SCAN in the DFT code relaxed the atoms without spin, in a cell whose volume the potential had set, and HSE06 was run on the result. A gap lies between a cell's highest filled and lowest empty levels at Γ, so tail and defect states count. The formation energy is from the elements' crystals and O₂ and N₂ molecules, with no correction. The quench is many orders of magnitude faster than any real melt's, and the glass has no hydrogen or pores, so a deposited film may be denser or lighter. This composition may crystallise, unmix or lose nitrogen when it is really melted.", "check_against_measurements": {"summary": "This method's density was compared with 56 measurements on bulk silicate, aluminate and oxynitride glasses, of which 23 were new after the potential's last refit. It was 4% low on average and 11% low at worst, in the only glass with Ta, and a change between two glasses was off by 3.7% (root mean square). Only one glass had Ti, and every one with nitrogen also had Mg, Sr, Sc, Y or La. The number density is the same quantity over the known mean mass, so it has the same errors. No deposited film was compared, and nor was any gap, formation energy or coordination number.", "properties": {"density": {"bar": "met", "least_change_taken_as_resolved": "8%"}, "number density": {"bar": "met", "least_change_taken_as_resolved": "8%"}}}, "density_g_per_cm3": {"mean": 2.712, "standard_error": 0.01}, "atoms_per_nm3": {"mean": 80.639, "standard_error": 0.296}, "mean_coordination": {"mean": 4.224, "standard_error": 0.009}, "formation_energy_ev_per_atom": {"mean": -2.851, "standard_error": 0.007}, "r2scan_gap_ev": {"mean": 3.922, "standard_error": 0.075}, "hse06_gap_ev": {"mean": 4.88, "standard_error": 0.078}, "each_glass_density_g_per_cm3": [2.723, 2.643, 2.676, 2.69, 2.675, 2.758, 2.696, 2.703, 2.735, 2.73, 2.804, 2.734, 2.701, 2.674, 2.754, 2.694], "neighbours": {"Al": {"O": {"number": 3.983, "distance_angstrom": 1.822}, "N": {"number": 0.365, "distance_angstrom": 1.893}}, "Si": {"O": {"number": 3.353, "distance_angstrom": 1.639}, "N": {"number": 0.652, "distance_angstrom": 1.716}}}, "small_cells": {"asked": 6, "relaxed": 6, "with_hse06": 6, "whose_relaxation_ended_early": 0, "with_crystalline_order": 0}, "run_times": ["a learned potential's quench at 7 K/ps in LAMMPS, 4 melts to a run, 4 runs (399 atoms): 3,875 to 6,400 s each on 4 vCPUs (AMD EPYC).", "a learned potential's quench of 6 small cells in LAMMPS (81 atoms): 219 s on 4 vCPUs (AMD EPYC).", "r²SCAN relaxation, 6 runs (78 to 81 atoms): 11 to 35 s each on 16 vCPUs (AMD EPYC).", "r²SCAN single point, 6 runs (78 to 81 atoms): 5 to 18 s each on 16 vCPUs (AMD EPYC, Intel Xeon).", "HSE06 single point, 6 runs (78 to 81 atoms): 21 to 51 s each on 16 vCPUs (Intel Xeon)."]}